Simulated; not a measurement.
{"formula": "Ni12Zn3Ga", "space_group": "P4/mmm", "property": "electric field gradients and quadrupole couplings", "method": {"name": "r²SCAN", "program": "our DFT code", "known_error": "In our tests on 74 crystals, none a known magnet or with a U, 83 quadrupole couplings lay typically 10% from the measured ones, but small ones can be far off, and in four salts with nearly degenerate d orbitals Fe's Mössbauer splittings were mostly 1.6 to 3 times too large."}, "notes": ["The gradients are for atoms at rest. Vzz is the tensor's principal value of largest size. A coupling is the size of eQVzz/h, for the isotope's tabulated quadrupole moment Q (Stone, IAEA, INDC(NDS)-0833, 2021). A site's number counts its element's sites in the structure's order.", "The gradients are those of the magnetic state, whose order, uneven filling of the orbitals or slight distortion can give a site a gradient or an asymmetry that the structure's symmetry forbids. Where it makes a site's atoms differ, the largest is given. An NQR line leaves out the hyperfine field of that order, which would split it.", "The remaining notes are on the crystal's structure and ground state.", "r²SCAN can give a metal moments that are too large, or that the real one lacks, and can choose the wrong order."], "caution": "Some of these results are doubtful; see the notes after them.", "structure": {"cell": {"a": 3.536, "c": 14.119}, "sites": [["Ni", "1a", 0, 0, 0], ["Ni", "1b", 0, 0, 0.5], ["Ni", "2g", 0, 0, 0.2499], ["Ni", "4i", 0, 0.5, 0.1248], ["Ni", "4i", 0, 0.5, 0.375], ["Zn", "1c", 0.5, 0.5, 0], ["Zn", "2h", 0.5, 0.5, 0.2496], ["Ga", "1d", 0.5, 0.5, 0.5]], "relaxed_in": "r²SCAN", "starting_structure": "a calculated one from the Alexandria database"}, "values": {"sites": {"Ni1": {"Vzz_1e21_V_per_m2": -0.66, "asymmetry": 0.0, "isotope": "61Ni", "quadrupole_coupling_size_MHz": 2.57, "highest_NQR_line_MHz": 1.28}, "Ni2": {"Vzz_1e21_V_per_m2": -1.7, "asymmetry": 0.0, "isotope": "61Ni", "quadrupole_coupling_size_MHz": 6.64, "highest_NQR_line_MHz": 3.32}, "Ni3": {"Vzz_1e21_V_per_m2": -0.21, "asymmetry": 0.0, "isotope": "61Ni", "quadrupole_coupling_size_MHz": 0.842, "highest_NQR_line_MHz": 0.421}, "Ni4": {"Vzz_1e21_V_per_m2": -0.58, "asymmetry": 0.24, "isotope": "61Ni", "quadrupole_coupling_size_MHz": 2.26, "highest_NQR_line_MHz": 1.14}, "Ni5": {"Vzz_1e21_V_per_m2": -0.93, "asymmetry": 0.06, "isotope": "61Ni", "quadrupole_coupling_size_MHz": 3.63, "highest_NQR_line_MHz": 1.82}, "Zn1": {"Vzz_1e21_V_per_m2": 0.02}, "Zn2": {"Vzz_1e21_V_per_m2": 0.13, "asymmetry": 0.0, "isotope": "67Zn", "quadrupole_coupling_size_MHz": 0.384, "highest_NQR_line_MHz": 0.115}, "Ga": {"Vzz_1e21_V_per_m2": -0.32, "asymmetry": 0.0, "Vzz_axis": "along c", "isotope": "69Ga", "quadrupole_coupling_size_MHz": 1.33, "highest_NQR_line_MHz": 0.667}}}, "ground_state": {"method": "r²SCAN", "program": "our DFT code", "energy_above_hull_meV_per_atom": 18, "magnetic_order": "ferromagnetic"}, "notes_on_the_results": {"notes": ["At Ga, a coarser mesh of k-points changes the gradient by 9%.", "By Löwdin's projections, Ga's p orbital along the axis of Vzz holds 0.94 electrons, and the two across it 0.89 each on average. These counts move charge from anions to cations, so they compare only between sites with like neighbours, and to about 0.03 electron. In our tests an imbalance of under 0.2 electron followed the gradient poorly.", "The gradient at Ni1, Ni2, Ni3, Ni4 and Ni5 is less sure than the known error says. In our repeats of gradients over 0.3 × 10²¹ V/m² that passed our other checks, our DFT code's and VASP's sizes differed by over a quarter at 17 of 48 sites of Ni and 12 of 44 of Ir, against 4% of all others.", "At Ni1, Ni2, Ni3, Ni4, Ni5, Zn1 and Zn2, a coarser mesh of k-points may change the gradient by up to a quarter, or by 0.04 × 10²¹ V/m² where it is small.", "At Zn1 the asymmetry comes out as 0.00, and 67Zn's coupling and highest NQR line as 0.063 and 0.019 MHz. Only Vzz is given as a value, and it shows only that the gradient is near zero, since in a metal so small a one may be mostly the k-mesh's noise."]}, "run_times": {"this_property": ["Our DFT code, r²SCAN single point with electric field gradients, 2 runs (16 atoms, spin-polarised): 46 s (484 k-points) and 68 s (1,014 k-points) on 16 vCPUs (AMD EPYC).", "Our DFT code, r²SCAN single point (16 atoms, 1,176 k-points, spin-polarised): 2.2 min on 16 vCPUs (AMD EPYC).", "Together these used 65 vCPU-minutes."]}}